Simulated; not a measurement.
{"formula": "FeBO3", "space_group": "R-3c", "property": "the electronic and static permittivities, Born charges and optical vibrations at Γ", "method": {"name": "the dielectric response, starting from the crystal as relaxed in B3LYP", "program": "our DFT code", "run_in": "B3LYP", "as_run": ["Our DFT code calculated the response to a field and the vibrations at Γ by perturbation theory in B3LYP, for the relaxed crystal, in its magnetic order. The force constants come from a coarser k-mesh than usual, on which soft polar vibrations come out too soft."], "by_quantity": ["birefringence: B3LYP, of the electrons alone, at long wavelengths; in size", "refractive index: B3LYP, of the electrons alone, at long wavelengths"], "in_general": "Perturbation theory gives the electronic permittivity and, except in most magnets, the Born charges. Where it can't take the ground state's functional, another stands in. Harmonic vibrations give the ions' part. Against measurements, r²SCAN's electronic permittivity was typically 5% off (HSE06's 2%), at worst 31% high or 66% low, and the top frequency 3%. Across 120 crystals, r²SCAN's static permittivity was typically 4% off below 20, and 21% above. Our DFT code gives the electrons' response and force constants. A repeat uses VASP. Our own scripts take slopes where runs give only forces or Berry phases, impose symmetry and sum rules, find the modes, and apply Gonze and Lee's formulas."}, "notes": ["Our DFT code calculated the response to a field and the vibrations at Γ by perturbation theory in B3LYP, for the relaxed crystal, in its magnetic order. The force constants come from a coarser k-mesh than usual, on which soft polar vibrations come out too soft."], "values": {"electronic_permittivity": 4.8, "static_permittivity": 17.8, "refractive_index": 2.192, "birefringence": 0.052, "lowest_optical_vibration_at_Γ_in_cm⁻¹": 211, "highest_vibration_at_Γ_without_the_longitudinal_shift_in_cm⁻¹": 1214, "highest_vibration_at_Γ_with_the_longitudinal_shift_in_cm⁻¹": 1358}, "structure": {"cell": {"a": 4.65, "c": 14.687}, "sites": [["Fe", "6b", 0, 0, 0], ["B", "6a", 0, 0, 0.25], ["O", "18e", 0.2961, 0, 0.25]], "relaxed_in": "B3LYP", "starting_structure": "a measured one from the Crystallography Open Database"}, "notes_on_the_results": {"notes": ["Electronic permittivity ε∞, with the ions held: 4.88 in the plane of a and b and 4.65 along c, with a mean of 4.80. Well below the gap and above the vibrations, the mean gives a refractive index of 2.192, and the birefringence is 0.052, with the lower index for a field along c.", "Born charges in e, as means over directions: Fe +4.13, B +2.52 (principal values +0.93, +3.32 and +3.32), O −2.22 (principal values −2.87, −2.66 and −1.11).", "Static permittivity, with the ions free and the cell held: 16.6 in the plane of a and b and 20.3 along c, with a mean of 17.8. Of the 13.0 that the ions add to the mean, 4.60 comes from the vibration at 211 cm⁻¹ (kinetic energy 50% Fe and 42% O), 3.77 from that at 309 cm⁻¹ (68% O and 28% Fe) and 1.58 from that at 265 cm⁻¹ (64% O and 36% Fe). The polar vibrations' mean frequency, weighted by what each adds and taken over inverse squares, is 254 cm⁻¹.", "Optical vibrations at Γ, without the longitudinal shift, run from 211 to 1214 cm⁻¹, and number 27. The lowest one's kinetic energy is 50% Fe and 42% O, and the highest one's 76% B and 24% O. With the field that a long polar wave brings, the highest frequency in any direction is 1358 cm⁻¹, and that vibration's kinetic energy is 70% B and 29% O."]}, "run_times": {"this_calculation": ["Our DFT code, B3LYP DFPT Γ-point phonons with their ground state (10 atoms, 50 k-points, spin-polarised): 8.1 min on 16 vCPUs (Intel Xeon).", "Our DFT code, B3LYP single point (10 atoms, 4×4×4 k-mesh, spin-polarised): 10 s on 16 vCPUs (AMD EPYC).", "Our DFT code, B3LYP DFPT permittivity and Born charges with their ground state (10 atoms, 4×4×4 k-mesh, spin-polarised): 2.1 min on 16 vCPUs (AMD EPYC).", "Together these used 2.8 vCPU-hours."]}}